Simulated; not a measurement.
{"formula": "K2ReI6", "space_group": "P2_1/c", "property": "relaxed structure and formation energy", "method": {"name": "r²SCAN+rVV10", "program": "our DFT code"}, "notes": ["The values with spin–orbit coupling rest on a further run, with no atom moved and the spins started along c. All the others leave it out. In our tests on six compounds, our DFT code and VASP differed by 0.01 eV per atom on average in the coupling's effect on the formation energy.", "The hull is built from a list of measured and predicted phases of these elements, in the same method. Most of those were relaxed by a learned potential and then loosely by DFT, which in a few left the potential's cell as it was.", "In our tests the cohesive energies of 22 transition metals missed by 0.4 eV per atom on average, and a compound carries its elements' errors in proportion.", "A label such as I1 counts that element's sites, in the structure's order.", "The formation energy is relative to bcc K, hcp Re and solid I₂.", "Without a U, the gap in r²SCAN+rVV10 of a compound with moments on an open d shell can be several times too narrow.", "With spin–orbit coupling a gap in r²SCAN+rVV10 is usually too narrow, so it needn't be nearer the real one than the gap without.", "The magnetic orders were compared without spin–orbit coupling, which is strong on Re, and can change which is lowest.", "r²SCAN+rVV10 can choose the wrong magnetic order, or give one to a crystal that really has none."], "caution": "Some of these results are doubtful; see the notes after them.", "structure": {"cell": {"a": 7.733, "b": 7.987, "c": 13.521, "beta": 124.38}, "sites": [["K", "4e", 0.2763, 0.0705, 0.7504], ["Re", "2a", 0, 0, 0], ["I", "4e", 0.1691, 0.5001, 0.7405], ["I", "4e", 0.2215, 0.7146, 0.0296], ["I", "4e", 0.3247, 0.1932, 0.0365]], "relaxed_in": "r²SCAN+rVV10", "before_relaxation": {"source": "a measured one from the Crystallography Open Database", "space_group": "Pc", "cell": {"a": 7.815, "b": 7.874, "c": 13.725, "beta": 124.33}, "sites": [["K", "2a", 0, 0.201, 0], ["K", "2a", 0.4674, 0.2907, 0.5025], ["Re", "2a", 0.7211, 0.2505, 0.2547], ["I", "2a", 0.0345, 0.0534, 0.2851], ["I", "2a", 0.419, 0.4547, 0.2303], ["I", "2a", 0.5054, 0.0315, 0.7386], ["I", "2a", 0.5432, 0.2484, 0.0192], ["I", "2a", 0.9137, 0.2525, 0.4942], ["I", "2a", 0.9455, 0.4687, 0.7799]]}}, "values": {"formation_energy_eV_per_atom": -0.796, "energy_above_hull_meV_per_atom": 0, "cohesive_energy_eV_per_atom": 2.86, "band_gap_eV": 1.48, "gap_is_direct": false, "least_direct_gap_eV": 1.59, "density_g_per_cm3": 4.94, "volume_Å3_per_atom": 38.29, "magnetic_order": "antiferromagnetic", "kind_of_order_is_decided_in_this_method": true, "net_moment_μB_per_formula_unit": 0.0, "formation_energy_with_spin_orbit_eV_per_atom": -0.776, "band_gap_with_spin_orbit_eV": 1.31, "dimensions_of_bonding": 3, "is_polar": false, "nearest_neighbours_Å": {"Re–I": 2.73, "K–I": 3.5}, "neighbours": {"K": "9 I (8 at 3.50 to 3.80 and 1 at 4.26 Å) [1 more I at 4.62 Å]", "Re": "6 I (2 at 2.73 and 4 at 2.74 Å) [ReI₆ octahedron]", "I1": "1 Re at 2.73 Å and 3 K (1 at 3.51, 1 at 3.56 and 1 at 4.26 Å)", "I2": "1 Re at 2.74 Å and 3 K (1 at 3.59, 1 at 3.72 and 1 at 3.74 Å)", "I3": "1 Re at 2.74 Å and 3 K (1 at 3.50, 1 at 3.65 and 1 at 3.80 Å)"}, "lowest_mixture_of_other_formulas": [{"formula": "ReI3", "space_group": "P2_1/m", "share_of_atoms": 0.444, "formation_energy_eV_per_atom": -0.072, "structure_is_from": "the Materials Project"}, {"formula": "KI", "space_group": "Fm-3m", "share_of_atoms": 0.333, "formation_energy_eV_per_atom": -1.693, "structure_is_from": "the Materials Project"}, {"formula": "KI3", "space_group": "Pnma", "share_of_atoms": 0.222, "formation_energy_eV_per_atom": -0.867, "structure_is_by_analogy": true}], "energy_above_that_mixture_meV_per_atom": -7}, "measured": ["The calculation began from the structure of COD 4313464 (González et al., Inorganic Chemistry, 2003, doi:10.1021/ic020531j).", "Measured on K2ReI6 (Pc): volume 38.75 Å³/atom (295 K, diffraction)."], "notes_on_the_results": {"notes": ["DFT reaches this structure both by itself and after a learned potential has taken the relaxation's first steps. No distortion of lower symmetry was looked for, except any that an order of spins or orbitals brings, so the crystal may be unstable against one.", "The crystal's relaxation began in space group Pc with 18 atoms in the primitive cell, and ended within 0.03 Å of the higher symmetry of space group P2_1/c.", "Another structure of this formula, one built by analogy with a form of K₂ReBr₆, in space group Fm-3m, lies 24 meV per atom above the crystal.", "The relaxed crystal is itself among the listed phases, one from the Materials Project, and the Materials Project or the COD lists a sample in that entry's space group, which needn't be the relaxed crystal's.", "The band gap is indirect, from the zone-boundary point k = (0.5, 0.5, 0) to the zone-boundary point k = (0, 0, 0.5). The least direct gap lies at the zone-boundary point k = (0, 0, 0.5). Here k is in the reciprocal axes of the conventional cell.", "Its band edges weren't searched for again with spin–orbit coupling, so its gap with that may be too wide."], "on_the_method": {"known_error": "On compounds with a large volume per atom in our tests, it missed measured formation enthalpies by 0.06 eV per atom and volumes by 1.7% on average. Its competing phases and elements may have used any of our builds. Put on one zero, their energies agreed within 0.13 meV per atom in nine of ten, but about one magnetic run in fifty ended in another state."}}, "run_times": {"relaxation_and_ground_state": ["Our DFT code, r²SCAN+rVV10 single point, 10 runs (spin-polarised): from 10 s (18 atoms, 16 k-points, light settings) to 19 s (36 atoms, 8 k-points, light settings) on 16 vCPUs (AMD EPYC), summing to 2.5 min.", "Our DFT code, r²SCAN+rVV10 single point (18 atoms, 18 k-points, light settings): 19 s on 4 vCPUs (AMD EPYC).", "Our DFT code, r²SCAN+rVV10 relaxation, 5 runs (18 atoms, spin-polarised): from 13 s (8 k-points, 4 steps) to 58 s (18 k-points, 7 steps) on 16 vCPUs (AMD EPYC), summing to 3.3 min.", "Our DFT code, r²SCAN+rVV10 single point with band energies, 3 runs (18 atoms, spin-polarised): from 17 s (12 k-points, bands at 8 k-points) to 77 s (60 k-points, bands at 63 k-points) on 16 vCPUs (AMD EPYC), summing to 2.4 min.", "Our DFT code, r²SCAN+rVV10+SOC single point with band energies (18 atoms, 12 k-points, bands at 8 k-points): 37 s on 16 vCPUs (AMD EPYC).", "Together these used 2.4 vCPU-hours."]}}